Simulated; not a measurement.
{"formula": "BiSn2Te3", "space_group": "Immm", "property": "relaxed structure and formation energy", "method": {"name": "r²SCAN+rVV10", "program": "dft"}, "notes": ["A learned potential took the relaxation's first steps, and DFT finished it. No distortion of lower symmetry was looked for, except any that an order of spins or orbitals brings, so the crystal may be unstable against one.", "The values with spin–orbit coupling rest on a further run, with no atom moved. All the others leave it out.", "The hull is built from a list of measured and predicted phases of these elements, in the same method. Most of those were relaxed by a learned potential and then loosely by DFT, which in a few left the potential's cell as it was.", "Without spin–orbit coupling, which lowers free atoms of Tl, Pb, Bi and Po, the cohesive energy is too high.", "The states at the Fermi level are averaged over about 0.1 eV.", "A label such as Te1 counts that element's sites, in the structure's order.", "The formation energy is relative to rhombohedral Bi, grey Sn and trigonal Te.", "Our list of phases has no other structure of this formula, so none was compared."], "values": {"formation_energy_eV_per_atom": -0.189, "energy_above_hull_meV_per_atom": 77, "cohesive_energy_eV_per_atom": 3.02, "band_gap_eV": 0.0, "states_at_fermi_level_per_eV_per_atom": 0.39, "unenhanced_sommerfeld_coefficient_mJ_per_K2_per_mol_of_atoms": 0.92, "density_g_per_cm3": 7.17, "volume_Å3_per_atom": 32.01, "magnetic_order": "none", "formation_energy_with_spin_orbit_eV_per_atom": -0.193, "band_gap_with_spin_orbit_eV": 0.0, "states_at_fermi_level_with_spin_orbit_per_eV_per_atom": 0.24, "dimensions_of_bonding": 3, "is_polar": false, "nearest_neighbours_Å": {"Sn–Te": 3.17, "Bi–Te": 3.18}, "neighbours": {"Bi": "6 Te (4 at 3.18 and 2 at 3.19 Å) [BiTe₆ octahedron, angles 85 to 95°]", "Sn": "6 Te (4 at 3.17 and 2 at 3.19 Å) [SnTe₆ octahedron, angles 85 to 96°]", "Te1": "4 Sn at 3.17 Å and 2 Bi at 3.19 Å", "Te2": "4 Sn (2 at 3.17 and 2 at 3.19 Å) and 2 Bi at 3.18 Å"}, "lowest_mixture_of_other_formulas": [{"formula": "SnTe", "space_group": "Fm-3m", "share_of_atoms": 0.611, "formation_energy_eV_per_atom": -0.283, "structure_is_from": "the Materials Project"}, {"formula": "Bi4Te3", "space_group": "R-3m", "share_of_atoms": 0.194, "formation_energy_eV_per_atom": -0.202, "structure_is_from": "the Materials Project"}, {"formula": "Bi2SnTe4", "space_group": "R-3m", "share_of_atoms": 0.194, "formation_energy_eV_per_atom": -0.279, "structure_is_from": "the Materials Project"}], "energy_above_that_mixture_meV_per_atom": 77}, "structure": {"cell": {"a": 4.694, "b": 6.374, "c": 12.84}, "sites": [["Bi", "2a", 0, 0, 0], ["Sn", "4i", 0, 0, 0.3335], ["Te", "2d", 0.5, 0, 0.5], ["Te", "4j", 0.5, 0, 0.1675]], "relaxed_in": "r²SCAN+rVV10", "before_relaxation": {"source": "a calculated one from the Alexandria database", "space_group": "Immm", "cell": {"a": 4.672, "b": 6.528, "c": 13.092}, "sites": [["Bi", "2a", 0, 0, 0], ["Sn", "4i", 0, 0, 0.3355], ["Te", "2d", 0.5, 0, 0.5], ["Te", "4j", 0.5, 0, 0.1656]]}}, "notes_on_the_results": {"notes": ["Through its 6 Te, Bi shares edges with 2 Bi and 10 Sn, and corners with 2 Bi (Bi–Te–Bi 180°) and 4 Sn. Through its 6 Te, Sn shares edges with 5 Bi and 7 Sn, and corners with 2 Bi and 4 Sn (Sn–Te–Sn 180°).", "No lower state came from starting with parallel or opposed spins. The first, coarse run had moments, which died in the relaxation."], "on_the_method": {"known_error": "On compounds with a large volume per atom in our tests, it missed measured formation enthalpies by 0.06 eV per atom and volumes by 1.7% on average. Its competing phases and elements may have used any of our builds. Put on one zero, their energies agreed within 0.13 meV per atom in nine of ten, but about one magnetic run in fifty ended in another state."}}, "run_times": {"relaxation_and_ground_state": ["The learned potential PET-MAD, first guess at the structure, which DFT may not use (6 atoms): 15 s on 4 vCPUs (AMD EPYC).", "r²SCAN+rVV10 single point, 8 runs (6 atoms): from 7 s (160 k-points, light settings) to 21 s (480 k-points) on 4 vCPUs (AMD EPYC), summing to 89 s.", "r²SCAN+rVV10 single point, 4 runs (12 atoms, spin-polarised, light settings): from 9 s (96 k-points) to 13 s (120 k-points) on 16 vCPUs (AMD EPYC), summing to 43 s.", "r²SCAN+rVV10 relaxation, 3 runs (6 atoms): from 13 s (480 k-points, 5 steps) to 28 s (192 k-points, spin-polarised, 12 steps) on 16 vCPUs (AMD EPYC), summing to 66 s.", "r²SCAN+rVV10 single point with band energies (6 atoms, 240 k-points, bands at 220 k-points): 8 s on 16 vCPUs (AMD EPYC).", "r²SCAN+rVV10 single point with density of states (6 atoms, 135 k-points, 1,080-point k-mesh for the density of states): 11 s on 16 vCPUs (AMD EPYC).", "r²SCAN+rVV10+SOC single point with density of states (6 atoms, 135 k-points, 1,080-point k-mesh for the density of states): 19 s on 16 vCPUs (AMD EPYC).", "Together these used 46 vCPU-minutes."]}}